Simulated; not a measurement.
{"formula": "La3C3Cl2", "space_group": "P2_1/c", "property": "surface energy and work function", "of": {"face": "(1 0 2)", "termination": "La, with LaC2Cl at 0.23 Å beneath it as cut"}, "method": {"name": "r²SCAN on a slab", "program": "dft", "known_error": "In our r²SCAN tests, work functions were 0.2 eV too low on average and up to 0.7 (37 faces of 16 crystals), and five elements' mean surface energies within 21% of measurement; compounds' are untested."}, "notes": ["The surface stress is rough: in our test on one face of a metal, it went from 0.8 to 1.9 N/m with the mesh and the thickness.", "The slab is bare and stoichiometric. A learned potential (PET-OMat) chose its cut and starting positions, from which r²SCAN relaxed it. A reconstruction may have been missed, and no other thickness was tried."], "caution": "Some of these results are doubtful; see the notes after them.", "structure": {"cell": {"a": 7.8, "b": 12.947, "c": 6.974, "beta": 104.27}, "sites": [["La", "4e", 0.1183, 0.1785, 0.3657], ["La", "4e", 0.1907, 0.0072, 0.8766], ["La", "4e", 0.2652, 0.6507, 0.8639], ["C", "4e", 0.0051, 0.6324, 0.5278], ["C", "4e", 0.0585, 0.5295, 0.9712], ["C", "4e", 0.1133, 0.7043, 0.4784], ["Cl", "4e", 0.3846, 0.1856, 0.7631], ["Cl", "4e", 0.4494, 0.0574, 0.2622]], "relaxed_in": "r²SCAN", "starting_structure": "a calculated one from the Materials Project", "slab": {"atoms": 128, "thickness_A": 11.3, "surface_cell": {"a": 12.95, "b": 18.59, "gamma": 90.0}}}, "values": {"surface_energy_J_per_m2": 0.64, "work_function_eV": 2.1, "tensile_surface_stress_averaged_over_directions_N_per_m": 1.2, "outer_atoms_move_out_from_slab_middle_A": {"La": -0.05}}, "ground_state": {"method": "r²SCAN", "program": "dft", "energy_above_hull_meV_per_atom": 0, "magnetic_order": "none"}, "notes_on_the_results": {"notes": ["Relaxing moves Cl atoms by up to 1.1 Å, so the values are of a face that has rearranged, and may no longer end as it was cut.", "The cut breaks 10.0 La–C (2.65 to 2.80 Å), 5.0 La–Cl (3.01 to 3.22 Å) and 1.7 La–La (3.53 Å) bonds per nm², besides 1.7 La–Cl (3.90 Å) contacts, for the two new faces together."]}, "run_times": {"this_property": ["The learned potential PET-OMat, first guess at the structure, which DFT may not use (32 atoms): 11 s on 4 vCPUs (AMD EPYC).", "The learned potential PET-OMat, screening and relaxations of candidate slabs, 5 runs: from 8 s (at most 112 atoms) to 7.9 min (at most 112 atoms, 13 faces) on 16 vCPUs (Intel Xeon), summing to 15 min.", "r²SCAN relaxation in a fixed cell, 3 runs (cell with vacuum): from 1.7 min (64 atoms, 18 k-points, 6 steps) to 5.2 min (128 atoms, 6 k-points, 7 steps) on 16 vCPUs (Intel Xeon), summing to 8.8 min.", "r²SCAN single point, 6 runs: from 91 s (64 atoms, 40 k-points, cell with vacuum) to 6.2 min (32 atoms, 345 k-points) on 16 vCPUs (Intel Xeon), summing to 19 min.", "r²SCAN single point with band energies (32 atoms, 56 k-points, bands at 20 k-points, cell with vacuum): 2.8 min on 16 vCPUs (Intel Xeon).", "Together these used 12 vCPU-hours.", "These runs were for 3 cuts of its faces together."]}}